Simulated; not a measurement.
{"title": "The residual resistivity of Co (hcp) with N between the sites, 3.1 for each 100 of all its sites", "composition, at.%": {"Co": 97.0, "N": 3.0}, "the perfect crystal": "Co (hcp), P6_3/mmc (194)", "series": ["The residual resistivity of Co (hcp) with N between the sites", "The residual resistivity of Co (hcp) with defects, about 3 for each 100 of all the crystal's sites", "The residual resistivity of conductors with N between the sites, about 3 for each 100 of all the crystal's sites"], "method": "The Kubo–Greenwood formula, summed by our own script on the levels and velocities of plane-wave PAW DFT in VASP 6.6.1, in PBEsol, r²SCAN and LDA, all on structures that PBEsol relaxed at 520 eV on 2×2×2 k-points. Each method has one self-consistent run on each cell, on 8 other inequivalent k-points, at 400 eV, with a Gaussian smearing of 0.1 eV and the PBE PAW datasets N and Co. The moments are collinear and began parallel, but were free to turn over, and no other magnetic order was tried. Each spin's resistivity is fitted alone, and the two are combined in parallel, as if no spin flipped. PBEsol comes first, since r²SCAN tends to overestimate metals' moments. A periodic cell conducts perfectly by itself, so each one's conductivity, as a mean over directions, was summed with an added scattering rate η of 0.1 to 0.5 eV (a Lorentzian's half width), and fitted to 1/(ρ + aη) + cη. The result is the cells' mean ρ, and the extrapolation is our own. The atoms are at rest, so it leaves out phonons, as well as grain boundaries, surfaces, spin–orbit coupling and localisation beyond the cell.", "structures found by": "Three supercells of different shapes each had 192 Co sites. In each, 6 N atoms were put at random, but at least 2.45 Å apart, on images of one place. That place is the lowest that the learned potential PET-MAD found for a lone one, by relaxing it from 4 holes and points between neighbours. Each cell was shaken and relaxed on PET-MAD, and PBEsol then relaxed its atoms and its cell. The disorder is frozen in, and wasn't annealed. We didn't calculate whether the crystal would hold so much, or would hold it in this form, so a real film may instead have other defects, clusters or a second phase.", "our tests": "We compared about 680 of our results with about 3 defects for each 100 sites, in PBEsol, with the dilute limit by another method and program, which they needn't match exactly. In hosts with ample carriers, about 530 defects with no spin gave a median of 0.99 times that limit, with four fifths between 0.78 and 1.22 times, and all between 0.3 and 2.5. Another 70 weak scatterers, whose limit is under 5 µΩ·cm, gave 0.8 to 2.3 times, and 34 that were run with spin 0.2 to 1.9. In semimetals and other hosts with few carriers, 46 gave 0.1 to 3.3 times. That leaves out the cases that we call unresolved and ten whose guests lay in another place, and no larger amount was compared. The functionals share these errors, so their spread is no bound on them.", "lab check": "This method narrowly passed its lab check on crystals. r²SCAN (or PBEsol, for three with moments) was off by a factor of 1.32 on average, where our limit for passing is 1.35, against the measured residual resistivities of 21 crystals with 2 to 26% of vacancies or solutes. It gave 0.6 to 1.3 times the measured value, but 3.5 times for one nitride whose perfect crystal is unstable. It put in the right order all ten pairs that differ only in amount, and whose measured values differ by over 20%. None had interstitials or exchanged atoms, and none was of NiAl, TiN, Ru, Mo, Rh or Ir.", "doubts": ["Its moments began parallel, and its electrons' spins never flip. Unaligned moments or spin–orbit coupling could raise the value. r²SCAN tends to overestimate metals' moments."], "results": {"PBEsol": {"the residual resistivity, in µΩ·cm": 26.3, "the same from each cell alone, µΩ·cm": [25.9, 26.0, 27.0], "the same from η of 0.2 to 0.6 eV, µΩ·cm": 30.0, "the same for each spin alone, along the starting moments and against them, as a mean over the cells with spin, µΩ·cm": [58, 48], "the same for the perfect crystal, which should give zero, µΩ·cm": 0.3, "the perfect crystal's for each spin alone, µΩ·cm": [0.3, 3.0], "states at the Fermi level, per eV and atom": 0.87, "the perfect crystal's states there": 0.84, "mean and largest size of an atom's moment, μB": [1.47, 1.7], "each cell's net moment and the sum of its atoms' moments' sizes, μB": [[290.4, 290.8], [290.0, 290.5], [290.6, 291.1]]}, "r²SCAN": {"the residual resistivity, in µΩ·cm": 30.4, "the same from each cell alone, µΩ·cm": [29.3, 30.3, 31.5], "the same from η of 0.2 to 0.6 eV, µΩ·cm": 34.3, "the same for each spin alone, along the starting moments and against them, as a mean over the cells with spin, µΩ·cm": [78, 50], "the same for the perfect crystal, which should give zero, µΩ·cm": 0.0, "the perfect crystal's for each spin alone, µΩ·cm": [0.0, 4.3], "states at the Fermi level, per eV and atom": 0.76, "the perfect crystal's states there": 0.76, "mean and largest size of an atom's moment, μB": [1.7, 1.91], "each cell's net moment and the sum of its atoms' moments' sizes, μB": [[337.4, 337.4], [337.3, 337.3], [337.0, 337.0]]}, "LDA": {"the residual resistivity, in µΩ·cm": 22.8, "the same from each cell alone, µΩ·cm": [21.7, 23.5, 23.4], "the same from η of 0.2 to 0.6 eV, µΩ·cm": 26.9, "the same for each spin alone, along the starting moments and against them, as a mean over the cells with spin, µΩ·cm": [44, 48], "the same for the perfect crystal, which should give zero, µΩ·cm": 0.6, "the perfect crystal's for each spin alone, µΩ·cm": [0.8, 2.5], "states at the Fermi level, per eV and atom": 0.89, "the perfect crystal's states there": 0.88, "mean and largest size of an atom's moment, μB": [1.4, 1.63], "each cell's net moment and the sum of its atoms' moments' sizes, μB": [[277.3, 277.8], [277.1, 277.6], [277.5, 278.0]]}}, "the methods' range, as % of their mean": 29, "the resistivity over the number of defects for each 100 of all the sites, µΩ·cm": {"PBEsol": 8.4, "r²SCAN": 9.7, "LDA": 7.3}, "each element's rough share of the states at the Fermi level within the atoms' spheres, in PBEsol, %": {"Co": 100, "N": 0}, "the relaxed cells, in PBEsol": {"density, g/cm³": 9.36, "the perfect crystal's density, g/cm³": 9.47, "swelling over the perfect crystal with as many sites, % by volume (unsure by 0.5 points or more)": 1.9, "a guest's mean number of host atoms within 1.25 times its distance from the second nearest": {"Co": 6.0}, "the largest principal strain of any cell against the perfect crystal, at equal volumes, % (unsure by up to 2 points)": 0.1, "rms move of the atoms from their sites, Å": 0.05, "shortest and typical distance from an atom of the first element to the nearest of the second, Å": {"N–N": [4.28, 4.85], "N–Co": [1.81, 1.82], "Co–Co": [2.33, 2.41]}}, "the first cell": {"vectors, Å": [[11.11, 2.14, 3.986], [4.939, -0.001, -11.962], [-2.468, 12.831, 0.001]], "atoms, Å": [["N", -0.02, 12.84, -1.99], ["N", 3.7, 10.7, -4.0], ["N", 8.64, 6.41, -9.97], ["N", 6.19, 2.14, 2.01], ["N", 7.41, 8.55, 2.0], ["N", 3.7, 6.41, -9.96], ["Co", 4.92, 1.42, -10.94], ["Co", 6.16, 0.71, -8.96], ["Co", 1.23, 3.57, -3.01], ["Co", 2.47, 2.89, -1.0], ["Co", 6.16, 3.55, -10.97], ["Co", 7.39, 2.84, -8.96], ["Co", 4.99, 5.66, -11.01], ["Co", 6.17, 4.94, -8.93], ["Co", 3.71, 7.93, -10.99], ["Co", 4.99, 7.16, -8.91], ["Co", 3.7, 3.55, -6.96], ["Co", 4.94, 2.86, -4.99], ["Co", 3.71, 3.58, -3.0], ["Co", 4.94, 2.86, -1.03], ["Co", 3.66, 3.54, 0.97], ["Co", 9.81, 2.87, -8.91], ["Co", 2.46, 5.69, -6.95], ["Co", 3.7, 4.99, -4.99], ["Co", 2.47, 5.69, -3.01], ["Co", 3.71, 4.99, -1.04], ["Co", 2.41, 5.66, 0.94], ["Co", 8.64, 4.92, -8.92], ["Co", 1.23, 7.83, -3.0], ["Co", 2.47, 7.13, -1.03], ["Co", 6.17, 7.88, -10.99], ["Co", 7.36, 7.17, -8.92], ["Co", 0.0, 9.95, -3.01], ["Co", 1.22, 9.26, -0.99], ["Co", 4.93, 9.98, -10.95], ["Co", 6.17, 9.27, -8.96], ["Co", 3.69, 12.11, -10.94], ["Co", 4.94, 11.4, -8.96], ["Co", 6.17, 3.55, -6.96], ["Co", 7.41, 2.85, -4.98], ["Co", 6.18, 3.57, -3.0], ["Co", 7.43, 2.86, -1.02], ["Co", 6.18, 3.62, 0.94], ["Co", 12.41, 2.89, -8.91], ["Co", 4.95, 5.69, -6.95], ["Co", 6.18, 4.98, -4.99], ["Co", 4.95, 5.7, -3.01], ["Co", 6.19, 5.0, -1.05], ["Co", 5.0, 5.67, 0.94], ["Co", 11.14, 5.0, -8.93], ["Co", 3.7, 7.84, -6.97], ["Co", 4.94, 7.12, -4.98], ["Co", 3.71, 7.8, -2.99], ["Co", 4.94, 7.13, -1.04], ["Co", 3.71, 7.91, 0.95], ["Co", 9.9, 7.15, -8.88], ["Co", 2.45, 9.98, -6.99], ["Co", 3.7, 9.19, -5.03], ["Co", 2.41, 9.94, -2.95], ["Co", 3.7, 9.27, -1.0], ["Co", 2.46, 9.98, 1.01], ["Co", 8.63, 9.31, -8.94], ["Co", 1.22, 12.13, -7.0], ["Co", 2.42, 11.44, -5.06], ["Co", 1.27, 12.11, -3.04], ["Co", 2.5, 11.39, -0.96], ["Co", 1.23, 12.12, 1.02], ["Co", 7.41, 11.4, -8.97], ["Co", 2.47, 1.5, -3.05], ["Co", 3.78, 0.76, -0.98], ["Co", 7.39, 1.43, -10.95], ["Co", 6.13, 13.52, -8.94], ["Co", 8.63, 3.56, -6.94], ["Co", 9.88, 2.85, -4.97], ["Co", 8.65, 3.57, -2.99], ["Co", 9.88, 2.85, -1.01], ["Co", 8.68, 3.58, 0.98], ["Co", 9.88, 2.86, 2.99], ["Co", 7.4, 5.7, -6.94], ["Co", 8.65, 4.99, -4.97], ["Co", 7.42, 5.7, -3.0], ["Co", 8.66, 4.99, -1.01], ["Co", 7.42, 5.66, 0.97], ["Co", 8.65, 4.98, 2.99], ["Co", 6.17, 7.85, -6.94], ["Co", 7.41, 7.12, -4.97], ["Co", 6.19, 7.84, -3.0], ["Co", 7.42, 7.11, -1.03], ["Co", 6.14, 7.82, 0.91], ["Co", 7.4, 7.04, 3.03], ["Co", 4.95, 9.98, -6.98], ["Co", 6.21, 9.25, -4.99], ["Co", 5.01, 9.95, -2.96], ["Co", 6.18, 9.27, -1.01], ["Co", 4.91, 10.0, 0.99], ["Co", 11.05, 9.3, -8.92], ["Co", 3.7, 12.13, -7.0], ["Co", 5.0, 11.45, -5.03], ["Co", 3.72, 12.2, -2.95], ["Co", 4.96, 11.42, -0.99], ["Co", 3.71, 12.09, 1.0], ["Co", 9.88, 11.41, -8.96], ["Co", 4.93, 1.43, -6.98], ["Co", 6.18, 0.75, -5.01], ["Co", 4.98, 1.45, -3.02], ["Co", 3.72, 13.56, -1.0], ["Co", 4.87, 1.38, 0.98], ["Co", 8.64, 13.47, -8.91], ["Co", 11.1, 3.56, -6.94], ["Co", 12.34, 2.85, -4.97], ["Co", 11.11, 3.56, -2.99], ["Co", 12.34, 2.86, -1.03], ["Co", 11.09, 3.58, 0.97], ["Co", 1.17, 0.75, -0.94], ["Co", 9.88, 5.69, -6.93], ["Co", 11.11, 4.98, -4.97], ["Co", 9.88, 5.7, -2.99], ["Co", 11.11, 4.99, -1.01], ["Co", 9.89, 5.7, 0.99], ["Co", 0.0, 2.85, -1.01], ["Co", 8.63, 7.86, -6.94], ["Co", 9.87, 7.13, -4.97], ["Co", 8.65, 7.85, -2.99], ["Co", 9.89, 7.12, -1.02], ["Co", 8.71, 7.81, 0.94], ["Co", 9.92, 7.1, 2.97], ["Co", 7.41, 9.98, -6.97], ["Co", 8.64, 9.27, -4.97], ["Co", 7.42, 9.98, -2.99], ["Co", 8.66, 9.27, -1.02], ["Co", 7.41, 10.05, 0.95], ["Co", 8.71, 9.32, 3.02], ["Co", 6.18, 12.12, -6.98], ["Co", 7.42, 11.41, -4.98], ["Co", 6.22, 12.14, -2.98], ["Co", 7.41, 11.42, -1.01], ["Co", 6.18, 12.13, 0.99], ["Co", 7.41, 11.45, 3.01], ["Co", 7.4, 1.43, -6.97], ["Co", 6.18, 13.55, -4.99], ["Co", 7.42, 1.44, -3.0], ["Co", 6.19, 13.54, -1.01], ["Co", 7.47, 1.4, 0.95], ["Co", 6.2, 13.53, 3.01], ["Co", 13.58, 3.56, -6.95], ["Co", 3.7, 0.71, -8.96], ["Co", 13.58, 3.57, -3.0], ["Co", 3.71, 0.73, -5.02], ["Co", 12.34, 5.68, -6.95], ["Co", 13.58, 4.98, -4.97], ["Co", 12.34, 5.7, -2.98], ["Co", 2.47, 2.86, -5.0], ["Co", 11.1, 7.84, -6.93], ["Co", 12.31, 7.1, -4.95], ["Co", 11.11, 7.84, -2.98], ["Co", 1.23, 4.98, -4.99], ["Co", 11.12, 7.84, 0.98], ["Co", 1.24, 4.98, -1.04], ["Co", 9.86, 9.99, -6.95], ["Co", 11.1, 9.27, -4.97], ["Co", 9.88, 9.98, -2.98], ["Co", 11.11, 9.26, -1.01], ["Co", 9.91, 10.0, 0.97], ["Co", 0.01, 7.13, -1.02], ["Co", 8.64, 12.1, -6.95], ["Co", 9.88, 11.41, -4.98], ["Co", 8.65, 12.12, -3.0], ["Co", 9.87, 11.41, -1.01], ["Co", 8.63, 12.13, 0.99], ["Co", -1.23, 9.28, -1.01], ["Co", 9.86, 1.42, -6.95], ["Co", 8.64, 13.54, -4.98], ["Co", 7.41, 14.26, -3.0], ["Co", 8.63, 13.54, -1.02], ["Co", 7.41, 14.25, 0.99], ["Co", 8.61, 13.53, 3.01], ["Co", 14.81, 5.65, -6.98], ["Co", 4.93, 2.84, -8.96], ["Co", 13.51, 7.78, -7.0], ["Co", 3.7, 4.91, -8.92], ["Co", 12.3, 10.01, -6.97], ["Co", 2.4, 7.16, -8.92], ["Co", 12.33, 9.98, -2.98], ["Co", 2.47, 7.12, -4.99], ["Co", 11.11, 12.13, -6.97], ["Co", 12.33, 11.41, -4.98], ["Co", 11.11, 12.12, -2.99], ["Co", 1.2, 9.24, -5.01], ["Co", 9.88, 14.25, -6.95], ["Co", 11.11, 13.55, -4.99], ["Co", 9.87, 14.26, -3.0], ["Co", -0.01, 11.4, -5.02], ["Co", 9.82, 14.22, 0.94], ["Co", 0.01, 11.34, -0.94], ["Co", 13.57, 12.13, -6.97], ["Co", 3.7, 9.3, -8.95], ["Co", 12.34, 14.26, -6.97], ["Co", 2.46, 11.41, -8.98]]}, "run_times": ["relaxations with the learned potential PET-MAD, and not DFT, 5 runs (57 to 198 atoms): 27 to 40 s each on 4 vCPUs (AMD EPYC, Intel Xeon).", "PBEsol test for moments, in VASP, 4 runs (192 to 198 atoms): 2,192 to 2,890 s each on 32 vCPUs (AMD EPYC, Intel Xeon).", "PBEsol relaxation, in VASP, 8 runs (192 to 198 atoms): 1,357 to 6,500 s each on 32 vCPUs (AMD EPYC, Intel Xeon).", "r²SCAN single point with optical matrix elements, in VASP, 6 runs (192 to 198 atoms): 5,878 to 12,478 s each on 32 vCPUs (AMD EPYC, Intel Xeon).", "PBEsol single point with optical matrix elements, in VASP, 6 runs (192 to 198 atoms): 4,151 to 11,212 s each on 32 vCPUs (AMD EPYC).", "LDA single point with optical matrix elements, in VASP, 6 runs (192 to 198 atoms): 5,958 to 18,126 s each on 32 vCPUs (AMD EPYC, Intel Xeon)."]}